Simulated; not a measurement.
{"formula": "Y6InTe5", "space_group": "C2/m", "property": "orbital make-up of the electronic states", "method": {"name": "r²SCAN+rVV10, with Löwdin's projections of the states", "program": "our DFT code", "known_error": "In our tests on 61 crystals, our DFT code and VASP agreed within 0.05 eV on a centre and 1 point on a share nine times in ten, but another choice of orbitals often changes a share by 10 to 60% of itself, and typically moves a centre by 0.1 eV, or by 0.3 for an early metal's d and 0.7 for a metal's p."}, "notes": ["Our DFT code projects the states on free atoms' orbitals, made orthogonal by Löwdin's method, and our own script averages over energy, so counts and shares are approximate.", "A shell's centre is the mean energy of the middle 80% of its filled states, over all its element's atoms, and its marks are the means around their 10% and 90% points. Its count includes its share of the bonds, so a formally empty shell has one too.", "Energies are from the Fermi level, and states are counted down to −17 eV. A shell may have gaps between its marks, so its centre is a mean and needn't be a level. Weight in a distant band can pull a mark far out, and the centre too.", "Densities of states are of both spins, and are converged to about 5%, except beside narrow peaks and in dips. Those at the Fermi level are averaged over about 0.1 eV, so beside a steep edge they take in its tail.", "The rest of the states lies in shells that aren't named, such as most elements' outer s, or in no orbital, as between the atoms. Most metals' empty p shells aren't projected on, so their neighbours' counts and shares take in part of that weight.", "The d shell of Y is wide enough to take in part of the neighbours' states, so its weight in the filled states and at the Fermi level can be too high.", "These states are calculated without spin–orbit coupling, which would split In 5p and Te 5p."], "structure": {"cell": {"a": 7.556, "b": 13.058, "c": 7.544, "beta": 109.43}, "sites": [["Y", "4i", 0.2387, 0, 0.7546], ["Y", "8j", 0.2409, 0.161, 0.2418], ["In", "2a", 0, 0, 0], ["Te", "2d", 0, 0.5, 0.5], ["Te", "4g", 0, 0.3346, 0], ["Te", "4h", 0, 0.1717, 0.5]], "relaxed_in": "r²SCAN+rVV10", "starting_structure": "a calculated one from the Alexandria database"}, "values": {"filled_shells": {"Y 4d": {"electrons_per_atom": 2.1, "centre_eV": -3.13, "lower_mark_eV": null, "upper_mark_eV": -0.4}, "In 5s": {"electrons_per_atom": 1.2, "centre_eV": -5.85, "lower_mark_eV": -6.5, "upper_mark_eV": -4.4}, "In 5p": {"electrons_per_atom": 2.7, "centre_eV": -1.53, "lower_mark_eV": -4.2, "upper_mark_eV": -0.9}, "Te 5s": {"electrons_per_atom": 1.6, "centre_eV": -12.81, "lower_mark_eV": -13.2, "upper_mark_eV": -12.5}, "Te 5p": {"electrons_per_atom": 4.5, "centre_eV": -4.47, "lower_mark_eV": -5.7, "upper_mark_eV": -3.5}}, "states_at_the_fermi_level_per_eV_per_atom": 0.42, "mean_states_per_eV_per_atom_in_ranges_from_the_fermi_level": {"−1.5 to 0 eV": 0.41, "−0.3 to 0 eV": 0.36, "0 to 0.3 eV": 0.47, "0 to 1.5 eV": 0.77}, "shares_at_the_fermi_level_percent": {"Y 4d": 82, "Te 5p": 7, "In 5p": 4, "Te 5s": 1, "the rest": 7}, "states_at_the_fermi_level_per_eV_per_atom_of_its_element": {"Y 4d": 0.68, "In 5s": 0.005, "In 5p": 0.19, "Te 5s": 0.005, "Te 5p": 0.071}}, "ground_state": {"method": "r²SCAN+rVV10", "program": "our DFT code", "energy_above_hull_meV_per_atom": 0, "magnetic_order": "none"}, "notes_on_the_results": {"notes": ["Part of Y 4d lies far down, among the s bands, which pull its lower mark down to −8.6 eV, so that isn't given as a value.", "Within 1.5 eV of the Fermi level the density of states, per eV and atom and averaged over about 0.1 eV, is highest (1.28) at the upper end of that range. Within 1.5 eV of the Fermi level it is lowest (0.17) at −0.80 eV."]}, "run_times": {"this_property": ["Our DFT code, r²SCAN+rVV10 single point with density of states (12 atoms, 180 k-points, 1,089-point k-mesh for the density of states): 96 s on 16 vCPUs (AMD EPYC)."]}}